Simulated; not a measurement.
{"formula": "Pb5ZrTi4O15", "space_group": "Cmm2", "property": "point defect", "of": {"defect": "Zr on Ti's site", "site": ["Ti", "4e", 0, 0.2991, 0.4461]}, "method": {"name": "r²SCAN supercell at one k-point, searched from several starting structures in PBEsol, corrected for its size, and set against HSE06's band edges", "program": "VASP 6.6.1, with our DFT code for the band edges and the permittivity, and pydefect 0.10.1 for the correction"}, "notes": ["O₂ is taken as no richer than at 1000 K and 1 bar, and all else is at 0 K.", "The remaining notes are on the crystal's structure and ground state.", "The gap in r²SCAN is typically 20 to 30% too narrow, by our tests."], "caution": "Some of these results are doubtful; see the notes after them.", "values": {"host_band_gap_eV": 3.21, "stable_charges": [2, 0], "further_charges_may_be_stable": true, "transition_levels": [{"charges": "+2/0", "above_valence_band_eV": null, "below_conduction_band_eV": null}], "formation_energy_with_fermi_level_at_valence_band_top_eV": {"+2": null, "0": 0.16}, "formation_energy_with_fermi_level_in_mid_gap_eV": 0.16, "growth_for_these_energies": {"favours_the_defect": "most", "chemical_potentials_from_elements_at_0_K_eV": {"Zr": -6.24, "Ti": -5.23}, "in_equilibrium_with": ["the phases into which the crystal would decompose, in its place", "solid PbO from the Materials Project", "solid ZrO₂ from the Materials Project", "solid PbTiO₃ from the Materials Project"]}}, "structure": {"cell": {"a": 5.526, "b": 27.645, "c": 4.381}, "sites": [["Pb", "2a", 0, 0, 0], ["Pb", "4e", 0, 0.2004, -0.0056], ["Pb", "4e", 0, 0.3974, 0.9962], ["Zr", "2b", 0, 0.5, 0.4433], ["Ti", "4e", 0, 0.1025, 0.4478], ["Ti", "4e", 0, 0.2991, 0.4461], ["O", "2b", 0, 0.5, 0.8924], ["O", "4c", 0.25, 0.25, 0.3507], ["O", "4e", 0, 0.103, 0.8459], ["O", "4e", 0, 0.2997, 0.8443], ["O", "8f", 0.2403, 0.0529, 0.3517], ["O", "8f", 0.2484, 0.3485, 0.3477]], "relaxed_in": "r²SCAN", "starting_structure": "a calculated one from the Materials Project"}, "ground_state": {"method": "r²SCAN", "program": "our DFT code", "energy_above_hull_meV_per_atom": 10, "magnetic_order": "none"}, "notes_on_the_results": {"notes": ["Charges from +2 to −2 were calculated, in a supercell of 100 atoms whose images lie 10.4 Å apart. There, at one mean-value k-point, away from Γ, VASP relaxed 17 defect structures with PBEsol, and then, with r²SCAN, the best at each charge that the defect held. A relaxation stops, often at its first step in the second functional, once it is predicted to gain under 4 meV more in the first or 8 meV in the second, and that gain is counted. One that runs out of steps may have up to 50 meV left. The size correction (after Kumagai and Oba) uses a static permittivity of 19 to 84 by axis. Of two sites it is on the one that is lowest at a charge of 0, by 0.09 eV in PBEsol. Its other charges were started only there, and on another site its levels may differ.", "Aligned by the mean electrostatic potential, HSE06's valence-band top lies 0.38 eV below r²SCAN's, and its conduction-band bottom 0.53 eV above r²SCAN's, whose gap is 2.29 eV with the supercell's settings. These values leave out spin–orbit coupling, which narrows the ground state's gap by 0.03 eV. Unless it is said below, a deep level stays put while those edges move, so its depth changes by that edge's shift.", "A charge between +2 and 0 may be stable too.", "At a charge of 0, it has 5 O at 1.96 to 2.08 Å, where Ti had 5 O at 1.74 to 1.98 Å. At a charge of +2, it has 6 O at 2.02 to 2.43 Å, where Ti had 5 O at 1.74 to 1.98 Å.", "These energies put the crystal 10 meV per atom above its competing phases of other formulas, which is within the functional's error, so it is taken as level with them, which narrows the chemical potentials' range or fixes them.", "Where Zr has a partly filled d or f shell, its levels are less sure, since r²SCAN misplaces such a shell. That near the valence-band top, and at so high a charge, (+2/0) may not lie in the gap at all, given the error of the correction for the cell's size.", "This method gives each carrier all of its band edge's move from r²SCAN to HSE06, or none of it, though a carrier may really take a part. Carriers in a wide orbital are given all of it, which raises the calculated state by 0.4 eV at a charge of +1, and may be too much. So the energy at a charge of +1 turns on that, and isn't settled.", "These numbers aren't settled, and are only for information. With the Fermi level at the valence-band top, the formation energy came out at 0.74 eV at a charge of +1.", "The level (+2/0) lies inside r²SCAN's own valence band, and would leave the gap if it moved with that edge to HSE06's. An electron that might trap itself beside it wasn't sought. This Zr has no valence electron left to give once the defect's charge is 0, so at +2 the further holes are on the host's atoms. Only the nearest neighbours are listed, so longer bonds may be left out. In such a compound of Pb and Ti, HSE06's gap may be too wide as well as too narrow, and the levels' depths err with it. The edges' error also passes into the formation energies of charged states, and of those with a shallow or localised carrier.", "With two or more holes, this defect may have a lower structure than the search found, since the atoms around it can then bond or move in more ways than were tried. So the values that this is likeliest to change aren't given, and the others are for the structures that were found."], "on_the_method": {"known_error": "This sort of defect wasn't checked systematically, but donors' levels deeper than 0.1 eV were 0.4 eV from measured ones on average, and anion vacancies' 0.6 eV; formation energies were 0.5 eV off for Schottky and Frenkel pairs, nearly all in halides, and a like calculation of neutral oxygen vacancies was 0.8 eV off."}}, "run_times": {"this_property": ["Our DFT code, r²SCAN single point (25 atoms, 30 k-points): 22 s on 4 vCPUs (AMD EPYC).", "Our DFT code, HSE06 single point with band energies (25 atoms, 30 k-points, bands at 4 k-points): 4.1 min on 16 vCPUs (AMD EPYC).", "Our DFT code, r²SCAN single point with band energies (25 atoms, 72 k-points, bands at 4 k-points): 44 s on 4 vCPUs (AMD EPYC).", "Our DFT code, r²SCAN DFPT Γ-point phonons, permittivity and Born charges with their ground state (25 atoms, 30 k-points, further k-points of its own for the field's response): 2.4 min on 16 vCPUs (AMD EPYC).", "Our DFT code, r²SCAN DFPT Γ-point phonons with their ground state (25 atoms, 100 k-points): 3.1 min on 16 vCPUs (AMD EPYC).", "pydefect, finite-size charge corrections, 21 runs: 2 to 9 s each on 4 vCPUs, summing to 79 s.", "Its runs, timed or not, include those on the perfect crystal, and any on an element, but not those behind its hull of competing phases."]}}